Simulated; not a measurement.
{"formula": "Fe4NiGe2", "space_group": "R-3m", "property": "electric field gradients and quadrupole couplings", "method": {"name": "r²SCAN", "program": "our DFT code", "known_error": "In our tests on 74 crystals, none a known magnet or with a U, 83 quadrupole couplings lay typically 10% from the measured ones, but small ones can be far off, and in four salts with nearly degenerate d orbitals Fe's Mössbauer splittings were mostly 1.6 to 3 times too large."}, "notes": ["The gradients are for atoms at rest. Vzz is the tensor's principal value of largest size. A coupling is the size of eQVzz/h, for the isotope's tabulated quadrupole moment Q (Stone, IAEA, INDC(NDS)-0833, 2021). A site's number counts its element's sites in the structure's order.", "The gradient at Ni is less sure than the known error says. In our repeats of gradients over 0.3 × 10²¹ V/m² that passed our other checks, our DFT code's and VASP's sizes differed by over a quarter at 17 of 48 sites of Ni and 12 of 44 of Ir, against 4% of all others.", "The gradients are those of the magnetic state, whose order, uneven filling of the orbitals or slight distortion can give a site a gradient or an asymmetry that the structure's symmetry forbids. Where it makes a site's atoms differ, the largest is given. An NQR line leaves out the hyperfine field of that order, which would split it.", "The remaining notes are on the crystal's structure and ground state.", "r²SCAN puts the magnetic metals Cr, Fe and Co too low in energy beside many of their compounds, so one that has been made can seem unstable, most of all where that element is among its competing phases.", "r²SCAN can give a metal moments that are too large, or that the real one lacks, and can choose the wrong order."], "caution": "Some of these results are doubtful; see the notes after them.", "structure": {"cell": {"a": 4.041, "c": 18.087}, "sites": [["Fe", "6c", 0, 0, 0.1389], ["Fe", "6c", 0, 0, 0.4298], ["Ni", "3a", 0, 0, 0], ["Ge", "6c", 0, 0, 0.2758]], "relaxed_in": "r²SCAN", "starting_structure": "a calculated one from the Alexandria database"}, "values": {"sites": {"Fe1": {"Vzz_1e21_V_per_m2": 2.5, "asymmetry": 0.0}, "Fe2": {"Vzz_1e21_V_per_m2": 3.15, "asymmetry": 0.0}, "Ni": {"Vzz_1e21_V_per_m2": -3.1, "asymmetry": 0.0, "isotope": "61Ni", "quadrupole_coupling_size_MHz": 12.1, "highest_NQR_line_MHz": 6.07}, "Ge": {"Vzz_1e21_V_per_m2": 4.34, "asymmetry": 0.0, "Vzz_axis": "along c (towards a neighbouring Fe)", "isotope": "73Ge", "quadrupole_coupling_size_MHz": 20.6, "highest_NQR_line_MHz": 3.43}}}, "ground_state": {"method": "r²SCAN", "program": "our DFT code", "energy_above_hull_meV_per_atom": 66, "magnetic_order": "ferromagnetic"}, "notes_on_the_results": {"notes": ["By Löwdin's projections, Ge's p orbital along the axis of Vzz holds 1.04 electrons, and the two across it 1.12 each on average. These counts move charge from anions to cations, so they compare only between sites with like neighbours, and to about 0.03 electron. In our tests an imbalance of under 0.2 electron followed the gradient poorly.", "At Fe1, Fe2 and Ni, a coarser mesh of k-points may change the gradient by up to a quarter, or by 0.04 × 10²¹ V/m² where it is small."]}, "run_times": {"this_property": ["Our DFT code, r²SCAN single point with electric field gradients, 2 runs (7 atoms, spin-polarised): 36 s (2,560 k-points) and 89 s (5,324 k-points) on 16 vCPUs (AMD EPYC).", "Our DFT code, r²SCAN single point (7 atoms, 1,350 k-points, spin-polarised): 36 s on 16 vCPUs (AMD EPYC).", "Together these used 43 vCPU-minutes."]}}